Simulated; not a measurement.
{"what": "The least recoil energy that knocks OH off a surface, as in sputtering and in the ion step of plasma atomic layer etching", "surface": "α-quartz SiO₂(10-10) with 7.6 vicinal silanols per nm²", "kick": "It's given to the group OH, led by its O, along the outward normal. All its atoms get the same velocity, whereas a real collision usually hits one. Of a recoil of the O alone, only 94% would be the motion of the group as a whole, so its threshold could be quite different.", "series": "Other records change the material, its ending, the modifier, its coverage, the kicked atoms or the angle.", "method": "Born–Oppenheimer molecular dynamics in plane-wave PAW DFT, with r²SCAN in VASP, a cutoff of 400 eV and no dipole correction. It has Γ alone, Gaussian smearing of 0.08 eV, whose free energy it follows, and the PAW files H, O and Si.", "search": "The kicked atoms are given one common velocity, and the rest start still, at 0 K. Velocity Verlet moves them on VASP's forces, with no thermostat and a time step that keeps each move under about 0.1 Å. As bonds stretch, the electrons are solved again from spin-polarised starts, and a lower state is taken. A trial near the threshold then goes back to about where that state became the lower. The energy that it still gains is added to the outward motion of the kicked atoms and their ligands. A trial ends once the leading atom has turned back, or has come clear, with whatever it carries, by 2.5 Å more than the covalent radii's sum and at least 4 Å, or by 0.8 Å less once it's over the whole slab and pulled by under 0.2 eV/Å. One that does neither in 1.6 ps or 700 steps, or that nears the slab's next image, counts as not leaving. One that is clear counts as leaving if it has energy to spare. That is its kinetic energy along the normal, less the binding that remains and the numerical drift of the total energy, of which a hot molecule, or one with atoms that weren't kicked, is charged only its rise's share. The binding comes from the slab and the fragment calculated apart, each neutral and as it stands. Kicks are tried until one that takes it off and one that doesn't lie within 6%. That assumes that a stronger kick never does less, which can fail where the atom runs into others or can take them with it. Where that seemed likely, a weaker kick was tried too.", "limits": "This is one site and one direction, and counts only the first flight. What leaves is taken to be neutral, and the electrons stay in their lowest state that was found. Their total spin is free to change, which a real flight may be too quick for, and would then cost more. There are no vibrations, which would spread the threshold, and no spin–orbit coupling, which would lower it for a heavy open-shell atom. It isn't the ion energy at which sputtering begins, since an ion passes on only part of its energy, and that has to be turned outwards.", "check_against_measurements": "Three thresholds in r²SCAN were checked against electron-beam damage. A threshold's largest part is the energy to free an atom, which was checked by 24 elements' cohesive energies, without zero-point or spin–orbit terms. In r²SCAN those are a mean of 0.36 eV (6%) off, and the differences between elements 0.51 eV (25%), of which 94% have the right sign. The three thresholds meet the marks that were set beforehand, and those differences miss theirs, of 20%. Neither check has a surface of this sort, so it's unchecked.", "slab": "H₂₀O₇₀Si₃₀, over 131 Å². The slab was cut from the bulk crystal, with six planes of Si. Its lowest layers are held at the bulk's places, and their cut bonds are capped with OH. Its top was annealed with the learned potential PET-MAD-S 1.6, and r²SCAN+rVV10 then chose among several forms. Its lattice is r²SCAN+rVV10's, from our DFT code. Its free atoms were relaxed in r²SCAN in VASP, to a largest force of 0.03 eV/Å.", "threshold_in_r²SCAN": {"eV": 7.48, "between_eV": [7.373, 7.778], "found": "where the spare energy vanishes, by interpolation", "the_O_leaves_just_above_it_as": "OH", "ratio_to_the_frozen_removal_energy": 1.17}, "the_kicked_atoms": {"about": "In r²SCAN, before the kick. Bonds are judged by distance, up to 1.25 times the covalent radii's sum, but none is counted between a compound's cations, and only one for an H on a non-metal. Bader's charges scatter by about 0.1 e between like atoms.", "kicked_mass_Da": 17.0, "depth_of_the_O_under_the_highest_atom_Å": 0.01, "bonds_to_the_rest_Å": {"O–Si": [1.62]}, "bonds_within_the_group_Å": {"O–H": [0.98]}, "Bader_charges_e": {"the_kicked_O": -1.51, "the_whole_group": -0.8, "mean_of_the_atoms_that_hold_it": {"Si": 3.22}}, "the_slab's_gap_on_these_k_points_eV": 6.52}, "frozen_removal_energy": {"about": "The energy to take the kicked atoms far away with every atom frozen, theirs and the slab's, as single points on the r²SCAN structure. The slab and the free atoms are each neutral, and each the lowest that a few starting spins led to. The other methods start from r²SCAN's electronic states, and only rVV10 has long-range dispersion. Nothing relaxes, so it's more than a desorption energy.", "eV": {"r²SCAN": 6.39, "r²SCAN+rVV10": 6.47, "PBEsol": 6.72, "RPBE": 5.87, "HSE06": 6.32}, "the_methods": "agree that it costs energy", "spread_eV": 0.85, "spread_%_of_r²SCAN's": 13.3, "moments_in_r²SCAN_μB": {"free OH": 1, "the slab that is left": 1.0}}, "trials_in_r²SCAN": [{"kick_eV": 7.373, "outcome": "OH comes clear, but would fall back", "after_fs": 87, "steps_calculated": 73, "highest_rise_of_the_group's_centre_Å": 2.89, "kinetic_energy_along_the_normal_eV": 0.12, "binding_that_remains_eV": 0.13, "spare_eV": -0.13, "gained_by_changes_of_spin_state_eV": 0.01, "drift_of_the_total_energy_%_of_the_kick": 1.6}, {"kick_eV": 7.778, "outcome": "OH leaves", "after_fs": 67, "steps_calculated": 56, "highest_rise_of_the_group's_centre_Å": 3.01, "kinetic_energy_along_the_normal_eV": 0.6, "binding_that_remains_eV": 0.13, "spare_eV": 0.35, "gained_by_changes_of_spin_state_eV": 0.03, "drift_of_the_total_energy_%_of_the_kick": 1.5}, {"kick_eV": 9.24, "outcome": "OH leaves", "after_fs": 46, "steps_calculated": 37, "highest_rise_of_the_group's_centre_Å": 3.04, "kinetic_energy_along_the_normal_eV": 2.23, "binding_that_remains_eV": 0.13, "spare_eV": 2.0, "gained_by_changes_of_spin_state_eV": 0.27, "drift_of_the_total_energy_%_of_the_kick": 1.1}], "the_slowest_flight_that_left": {"about": "In r²SCAN, after the kick of 7.778 eV. The rise, the kinetic energy and the pull are along the normal, for the centre of mass of the kicked atoms with any ligands that hung on them, less any that have broken away. Their moment is that within the PAW spheres, which hold only part of it.", "columns": ["fs", "rise_Å", "kinetic_energy_eV", "the_cell's_potential_energy_eV", "pull_back_eV_per_Å", "moment_μB"], "rows": [[5.97, 0.53, 5.99, 1.74, 4.73, 0.0], [13.09, 1.06, 3.65, 3.77, 4.06, 0.0], [21.87, 1.54, 2.0, 5.25, 2.45, 0.41], [33.87, 2.03, 1.14, 6.02, 1.11, 0.62], [48.87, 2.52, 0.77, 6.57, 0.5, 0.67], [66.87, 3.01, 0.6, 6.81, 0.19, 0.72]], "hardest_pull_eV_per_Å": 4.73, "at_a_rise_of_Å": 0.53, "as_OH_comes_clear": {"angle_from_the_normal_deg": 30, "kinetic_energy_of_its_sideways_motion_eV": 0.21, "kinetic_energy_of_its_rotation_and_vibration_eV": 0.01, "kinetic_energy_of_the_slab_eV": 0.27, "largest_move_of_an_atom_of_the_slab_Å": 1.23}}, "tests_of_the_method": {"The frozen removal energy in r²SCAN on a shifted 2×2 mesh": {"eV": 6.39, "difference_eV": 0.0, "difference_%": 0.0}}, "structure": {"about": "In Å, with atoms counted from 0.", "cell": [[11.121, 0.0, 0.0], [0.937, 11.766, 0.0], [0.0, 0.0, 23.0]], "symbols": ["Si", "Si", "Si", "Si", "Si", "O", "O", "O", "O", "O", "O", "O", "O", "O", "O", "O", "O", "O", "O", "O", "Si", "Si", "Si", "Si", "Si", "Si", "Si", "Si", "Si", "Si", "O", "O", "O", "O", "O", "O", "O", "O", "O", "O", "O", "O", "O", "O", "O", "Si", "Si", "Si", "Si", "Si", "O", "O", "O", "O", "O", "O", "O", "O", "O", "O", "O", "O", "O", "O", "O", "Si", "Si", "Si", "Si", "Si", "Si", "Si", "Si", "Si", "Si", "O", "O", "O", "O", "O", "O", "O", "O", "O", "O", "O", "O", "O", "O", "O", "H", "H", "H", "H", "H", "H", "H", "H", "H", "H", "O", "O", "O", "O", "O", "H", "H", "H", "H", "H", "O", "O", "O", "O", "O", "H", "H", "H", "H", "H"], "positions": [[2.844, 0.477, 3.166], [5.443, 5.183, 3.166], [8.042, 9.89, 3.166], [9.704, 2.83, 3.166], [1.182, 7.536, 3.166], [4.239, 1.069, 3.729], [6.838, 5.776, 3.729], [9.437, 10.482, 3.729], [11.099, 3.422, 3.729], [2.577, 8.129, 3.729], [1.736, 0.404, 4.334], [4.335, 5.11, 4.334], [6.935, 9.817, 4.334], [8.596, 2.757, 4.334], [11.196, 7.464, 4.334], [2.328, 3.493, 4.897], [4.928, 8.199, 4.897], [6.589, 1.14, 4.897], [9.188, 5.846, 4.897], [11.788, 10.552, 4.897], [5.005, 1.33, 5.123], [7.604, 6.037, 5.123], [10.203, 10.743, 5.123], [0.744, 3.684, 5.123], [3.343, 8.39, 5.123], [2.079, 11.135, 5.425], [3.741, 4.076, 5.425], [6.34, 8.782, 5.425], [8.002, 1.723, 5.425], [10.601, 6.429, 5.425], [4.744, 2.837, 5.647], [7.344, 7.544, 5.647], [9.004, 0.483, 5.648], [0.48, 5.189, 5.649], [3.079, 9.895, 5.649], [4.462, 0.29, 6.235], [7.06, 4.998, 6.236], [9.664, 9.704, 6.238], [11.328, 2.643, 6.236], [2.805, 7.349, 6.236], [0.943, 0.162, 6.816], [3.531, 4.865, 6.816], [6.135, 9.573, 6.815], [7.806, 2.516, 6.815], [10.41, 7.224, 6.816], [5.797, 11.035, 7.418], [7.463, 3.977, 7.418], [10.066, 8.684, 7.421], [0.603, 1.624, 7.421], [3.196, 6.327, 7.421], [1.915, 2.19, 8.189], [4.507, 6.889, 8.188], [7.109, 11.599, 8.181], [8.776, 4.545, 8.18], [11.379, 9.253, 8.185], [4.545, 10.898, 8.428], [6.208, 3.836, 8.424], [8.81, 8.545, 8.428], [10.467, 1.49, 8.426], [1.943, 6.194, 8.43], [4.261, 2.326, 9.438], [6.859, 7.017, 9.415], [9.459, 11.723, 9.414], [11.121, 4.668, 9.428], [2.601, 9.385, 9.438], [2.672, 2.551, 9.569], [5.272, 7.248, 9.563], [6.935, 0.189, 9.559], [9.534, 4.901, 9.562], [1.013, 9.614, 9.566], [4.063, 10.034, 9.714], [5.726, 2.972, 9.711], [8.315, 7.676, 9.706], [9.975, 0.622, 9.706], [1.456, 5.329, 9.714], [2.472, 4.1, 9.95], [5.072, 8.799, 9.943], [6.735, 1.739, 9.94], [9.336, 6.451, 9.944], [11.933, 11.164, 9.947], [2.27, 1.44, 2.0], [4.869, 6.147, 2.0], [7.468, 10.853, 2.0], [9.13, 3.794, 2.0], [11.729, 8.5, 2.0], [4.232, 10.776, 2.607], [5.894, 3.716, 2.607], [8.493, 8.422, 2.607], [10.154, 1.363, 2.607], [1.632, 6.069, 2.607], [1.326, 1.627, 2.058], [3.925, 6.333, 2.058], [6.524, 11.04, 2.058], [8.186, 3.98, 2.058], [10.785, 8.686, 2.058], [3.584, 10.234, 2.15], [5.246, 3.174, 2.15], [7.845, 7.88, 2.15], [9.506, 0.821, 2.15], [0.985, 5.527, 2.15], [2.125, 1.59, 10.776], [4.731, 6.291, 10.775], [7.327, 10.998, 10.769], [8.981, 3.943, 10.768], [11.585, 8.655, 10.774], [1.189, 1.637, 11.04], [3.798, 6.34, 11.047], [6.395, 11.052, 11.045], [8.046, 3.999, 11.038], [10.651, 8.704, 11.041], [4.208, 10.934, 11.048], [5.88, 3.872, 11.045], [8.428, 8.57, 11.044], [10.089, 1.518, 11.044], [1.583, 6.227, 11.05], [2.837, 0.051, 11.061], [5.443, 4.753, 11.061], [8.006, 9.458, 11.05], [9.664, 2.405, 11.05], [1.159, 7.114, 11.058]], "held_atoms": [0, 1, 2, 3, 4, 5, 6, 7, 8, 9, 10, 11, 12, 13, 14, 15, 16, 17, 18, 19, 20, 21, 22, 23, 24, 25, 26, 27, 28, 29, 80, 81, 82, 83, 84, 85, 86, 87, 88, 89, 90, 91, 92, 93, 94, 95, 96, 97, 98, 99], "kicked_atoms": [110, 115], "direction_of_the_kick": [0, 0, 1], "moves_of_over_0.2_Å_by_the_end_of_the_trial_at_7.778_eV": {"O 55": [0.2, 0.17, 0.4], "O 64": [0.02, 0.09, 0.3], "Si 70": [0.06, 0.05, 0.3], "O 76": [0.01, -0.01, 0.27], "H 107": [0.99, 0.32, 0.65], "O 110": [0.09, -0.88, 2.99], "H 115": [0.0, -1.02, 3.33]}}, "run_times": ["r²SCAN relaxation in VASP (120 atoms): 450 s on 32 vCPUs (AMD EPYC).", "single point in VASP (r²SCAN), 7 runs (118 to 120 atoms): 94 to 876 s each on 32 vCPUs (AMD EPYC, Intel Xeon).", "single points of a free atom or molecule in VASP, in several spin states (r²SCAN), 4 runs (2 atoms): 56 to 63 s each on 16 vCPUs (AMD EPYC, Intel Xeon).", "a leg of a r²SCAN trajectory in VASP, 4 runs (120 atoms): 1,575 to 3,573 s each on 32 vCPUs (AMD EPYC, Intel Xeon).", "single points in VASP (r²SCAN, r²SCAN+rVV10, PBEsol, RPBE), 2 runs (118 to 120 atoms): 172 to 238 s each on 32 vCPUs (AMD EPYC).", "single points of a free atom or molecule in VASP, in several spin states (r²SCAN, r²SCAN+rVV10, PBEsol, RPBE) (2 atoms): 72 s on 16 vCPUs (AMD EPYC).", "r²SCAN single point in VASP, with Bader's charges by critic2 (120 atoms): 110 s on 32 vCPUs (Intel Xeon).", "single points in VASP (r²SCAN, HSE06), 2 runs (118 to 120 atoms): 401 to 693 s each on 32 vCPUs (AMD EPYC, Intel Xeon).", "single points of a free atom or molecule in VASP, in several spin states (r²SCAN, HSE06) (2 atoms): 63 s on 16 vCPUs (AMD EPYC)."]}